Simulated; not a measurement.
{"formula": "Li11Co2O8", "space_group": "Pmm2", "property": "effective masses", "method": {"name": "r²SCAN+U without spin–orbit coupling or phonons, as the bare bands' conductivity masses, averaged over each edge's carriers at 300 K", "program": "The DFT code and BoltzTraP2 26.3.1"}, "notes": ["A carrier's mass is the harmonic mean over directions.", "The distance to the next band is the least at one k-point, among the states within 0.1 eV of the edge.", "The moments are held in their order, which a real crystal may have lost at 300 K. Another order, even of nearly the same energy, can halve or double a heavy mass.", "Values are capped at 50 mₑ. A heavier mass is only rough, and the interpolation's noise can make it far too light.", "These masses can depend strongly on the U, and with the same U two codes differed by a quarter in one of our tests. Real carriers in such a crystal may hop as small polarons, which are left out.", "The remaining notes are on the crystal's structure and ground state.", "In our tests on oxides, the gap in r²SCAN with a U missed measured ones by 0.5 eV on average, and was about as often too wide as too narrow.", "r²SCAN+U can choose the wrong magnetic order, or give one to a crystal that really has none."], "caution": "Some of these results are doubtful; see the notes after them.", "structure": {"cell": {"a": 6.45, "b": 6.488, "c": 4.631}, "sites": [["Li", "1a", 0, 0, 0], ["Li", "1a", 0, 0, 0.4899], ["Li", "1d", 0.5, 0.5, 0.5997], ["Li", "4i", 0.2464, 0.297, 0.0383], ["Li", "4i", 0.2869, 0.2119, 0.5368], ["Co", "1b", 0, 0.5, 0.5458], ["Co", "1c", 0.5, 0, 0.0347], ["O", "2e", 0.2362, 0, 0.2564], ["O", "2f", 0.2494, 0.5, 0.3526], ["O", "2g", 0, 0.2447, 0.7535], ["O", "2h", 0.5, 0.2536, 0.8077]], "relaxed_in": "r²SCAN+U (U = 2.3 eV on Co)", "starting_structure": "a calculated one from the Open Quantum Materials Database"}, "values": {"electron_mass_mₑ": "over 50", "electron_masses_by_direction_mₑ": {"along b": "over 50", "along c": "over 50", "along a": "over 50"}, "electron_density_of_states_mass_mₑ": 19, "effective_density_of_conduction_states_at_300_K_per_cm3": 2e+21, "distance_to_the_next_conduction_band_of_its_spin_eV": 0.6, "hole_mass_mₑ": "over 50", "hole_masses_by_direction_mₑ": {"along a": 47, "along c": "over 50", "along b": "over 50"}, "hole_density_of_states_mass_mₑ": 22, "effective_density_of_valence_states_at_300_K_per_cm3": 2.6e+21, "distance_to_the_next_valence_band_of_its_spin_eV": 0.0}, "ground_state": {"method": "r²SCAN+U", "program": "dft", "energy_above_hull_meV_per_atom": 35, "magnetic_order": "antiferromagnetic", "kind_of_order_is_decided_in_this_method": false}, "notes_on_the_results": {"notes": ["Electrons: 69 mₑ along b, 110 along c and 320 along a, with a harmonic mean of 110. Their density-of-states mass, with all bands and valleys, is 18.6 mₑ. At the edge's own wavevector, the next band of its spin lies 0.63 eV higher. Among the states within 0.1 eV of the edge, that vertical distance falls to about 0.60 eV.", "Holes: 46.7 mₑ along a, 60 along c and 70 along b, with a harmonic mean of 57. Their density-of-states mass, with all bands and valleys, is 21.8 mₑ. At the edge's own wavevector, the next band of its spin lies 0.04 eV lower. Among the states within 0.1 eV of the edge, that vertical distance falls to zero.", "The gap of these bands, 1.02 eV, is well under HSE06's, 2.15, but HSE06 can overstate the gaps of such compounds, so either may be the nearer.", "The magnetic cell is twice as large as the crystal's primitive cell. That folds the bands, so the next band can be the same one, brought from another wavevector."], "on_the_method": {"known_error": "We have no test on magnets or on bands as narrow as its electrons' and holes', whose masses depend strongly on the functional and the U, and whose real carriers often hop as small polarons."}}, "run_times": {"this_property": ["r²SCAN+U single point with band energies, 4 runs (42 atoms, 96 k-points, spin-polarised): from 70 s (bands at 59 k-points) to 5.9 min (bands at 320 k-points) on 16 vCPUs (Intel Xeon), summing to 14 min.", "BoltzTraP2, band interpolation and Boltzmann transport (42 atoms, 6 bands, 59 irreducible k-points): 3 s on 4 vCPUs (AMD EPYC).", "Together these used 3.7 vCPU-hours."]}}